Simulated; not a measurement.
{"formula": "Ca2ZnBiN", "space_group": "P4/mmm", "property": "Bader charges", "method": {"name": "r²SCAN, with Bader's analysis of the density", "program": "our DFT code", "known_error": "In our tests on over 100 crystals, our DFT code's and VASP's mean charges of an element differed by 0.01 e in the median, and by about 0.3 e at most, in perchlorates, where our DFT code's match a calculation with all the electrons."}, "notes": ["A Bader charge is not an oxidation state: in a salt it's usually smaller, and in an alloy it also counts how the atoms share the space.", "Our own script averages the atoms' charges, and gives any maximum of the density on a bond between two like atoms of a non-metal or metalloid to those atoms.", "Electrons between the atoms, as in an electride, count as an atom's unless the density has a maximum there.", "The values leave out spin–orbit coupling."], "structure": {"cell": {"a": 5.033, "c": 4.065}, "sites": [["Ca", "2e", 0, 0.5, 0.5], ["Zn", "1a", 0, 0, 0], ["Bi", "1c", 0.5, 0.5, 0], ["N", "1b", 0, 0, 0.5]], "relaxed_in": "r²SCAN", "starting_structure": "a calculated one from the Alexandria database"}, "values": {"mean_charges_e": {"Ca": 1.4, "Zn": 0.62, "Bi": -1.67, "N": -1.74}, "mean_basin_volumes_Å3": {"Ca": 13.4, "Zn": 16.3, "Bi": 43.2, "N": 16.6}}, "ground_state": {"method": "r²SCAN", "program": "our DFT code", "energy_above_hull_meV_per_atom": 59, "magnetic_order": "none"}, "run_times": {"this_property": ["Our DFT code, r²SCAN single point with Bader charges (5 atoms, 800 k-points): 17 s on 4 vCPUs (AMD EPYC)."]}}